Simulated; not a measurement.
{"formula": "C8H4Cl12CuN6", "space_group": "P-1", "property": "electric field gradients and quadrupole couplings", "method": {"name": "r²SCAN+rVV10", "program": "dft", "known_error": "In our tests on 74 crystals, none a known magnet or with a U, 83 quadrupole couplings lay typically 10% from the measured ones, but small ones can be far off, and in four salts with nearly degenerate d orbitals Fe's Mössbauer splittings were mostly 1.6 to 3 times too large."}, "notes": ["The gradients are for atoms at rest. Vzz is the tensor's principal value of largest size. A coupling is the size of eQVzz/h, for the isotope's tabulated quadrupole moment Q (Stone, IAEA, INDC(NDS)-0833, 2021). A site's number counts its element's sites in the structure's order.", "The gradients are those of the magnetic state, whose order, uneven filling of the orbitals or slight distortion can give a site a gradient or an asymmetry that the structure's symmetry forbids. Where it makes a site's atoms differ, the largest is given. An NQR line leaves out the hyperfine field of that order, which would split it.", "Our tests had no ²H, and no ¹⁴N in a molecule. Where water or a CH₃, NH₃ or NH₄ group turns, a measured coupling is an average, and can be far smaller.", "The remaining notes are on the crystal's structure and ground state.", "Without a U, the gap in r²SCAN+rVV10 of a compound with moments on an open d shell can be several times too narrow.", "r²SCAN+rVV10 can choose the wrong magnetic order, or give one to a crystal that really has none."], "caution": "The crystal's structure or ground state is in some doubt; see the notes after the results.", "values": {"sites": {"Cu": {"Vzz_1e21_V_per_m2": 3.27, "asymmetry": 0.42, "Vzz_axis": "at 50° to its shortest bond (to N)", "isotope": "63Cu", "quadrupole_coupling_size_MHz": 17.4, "highest_NQR_line_MHz": 8.94}, "C1": {"Vzz_1e21_V_per_m2": -2.86, "asymmetry": 0.08}, "C2": {"Vzz_1e21_V_per_m2": 2.5, "asymmetry": 0.47}, "C3": {"Vzz_1e21_V_per_m2": 2.44, "asymmetry": 0.53}, "C4": {"Vzz_1e21_V_per_m2": -2.92, "asymmetry": 0.06}, "N1": {"Vzz_1e21_V_per_m2": 3.34, "asymmetry": 0.66, "isotope": "14N", "quadrupole_coupling_size_MHz": 1.65, "highest_NQR_line_MHz": 1.51}, "N2": {"Vzz_1e21_V_per_m2": 3.47, "asymmetry": 0.65, "isotope": "14N", "quadrupole_coupling_size_MHz": 1.72, "highest_NQR_line_MHz": 1.57}, "N3": {"Vzz_1e21_V_per_m2": -7.66, "asymmetry": 0.71, "isotope": "14N", "quadrupole_coupling_size_MHz": 3.79, "highest_NQR_line_MHz": 3.51}, "H1": {"Vzz_1e21_V_per_m2": 3.52, "asymmetry": 0.1, "isotope": "2H", "quadrupole_coupling_size_MHz": 0.243, "highest_NQR_line_MHz": 0.189}, "H2": {"Vzz_1e21_V_per_m2": 3.53, "asymmetry": 0.1, "isotope": "2H", "quadrupole_coupling_size_MHz": 0.244, "highest_NQR_line_MHz": 0.189}, "Cl1": {"Vzz_1e21_V_per_m2": 40.1, "asymmetry": 0.03, "isotope": "35Cl", "quadrupole_coupling_size_MHz": 79.1, "highest_NQR_line_MHz": 39.6}, "Cl2": {"Vzz_1e21_V_per_m2": 38.5, "asymmetry": 0.03, "isotope": "35Cl", "quadrupole_coupling_size_MHz": 76.1, "highest_NQR_line_MHz": 38.0}, "Cl3": {"Vzz_1e21_V_per_m2": 39.8, "asymmetry": 0.08, "isotope": "35Cl", "quadrupole_coupling_size_MHz": 78.7, "highest_NQR_line_MHz": 39.4}, "Cl4": {"Vzz_1e21_V_per_m2": 38.8, "asymmetry": 0.05, "isotope": "35Cl", "quadrupole_coupling_size_MHz": 76.6, "highest_NQR_line_MHz": 38.3}, "Cl5": {"Vzz_1e21_V_per_m2": 39.9, "asymmetry": 0.07, "isotope": "35Cl", "quadrupole_coupling_size_MHz": 78.8, "highest_NQR_line_MHz": 39.5}, "Cl6": {"Vzz_1e21_V_per_m2": 39.4, "asymmetry": 0.03, "isotope": "35Cl", "quadrupole_coupling_size_MHz": 77.9, "highest_NQR_line_MHz": 38.9}}}, "structure": {"cell": {"a": 5.884, "b": 8.946, "c": 10.676, "alpha": 98.54, "beta": 99.18, "gamma": 103.54}, "sites": [["Cu", "1a", 0, 0, 0], ["C", "2i", 0.1482, 0.7469, 0.6576], ["C", "2i", 0.17, 0.8743, 0.7777], ["C", "2i", 0.3979, 0.1205, 0.8825], ["C", "2i", 0.4095, 0.7383, 0.1369], ["N", "2i", 0.0217, 0.8505, 0.8551], ["N", "2i", 0.3038, 0.1322, 0.9846], ["N", "2i", 0.3425, 0.0021, 0.7828], ["H", "2i", 0.0935, 0.2582, 0.1689], ["H", "2i", 0.3833, 0.2331, 0.0501], ["Cl", "2i", 0.028, 0.8154, 0.5206], ["Cl", "2i", 0.0456, 0.4365, 0.3362], ["Cl", "2i", 0.1776, 0.7992, 0.1997], ["Cl", "2i", 0.2821, 0.5985, -0.0088], ["Cl", "2i", 0.4337, 0.7187, 0.6451], ["Cl", "2i", 0.441, 0.352, 0.7486]], "relaxed_in": "r²SCAN+rVV10", "starting_structure": "a measured one from the Crystallography Open Database"}, "ground_state": {"method": "r²SCAN+rVV10", "program": "dft", "energy_above_hull_meV_per_atom": 197, "magnetic_order": "ferromagnetic", "kind_of_order_is_decided_in_this_method": false}, "notes_on_the_results": {"notes": ["By Löwdin's projections, Cu's d orbitals hold 9.32 electrons, and dxy + dx²−y² − (dxz + dyz)/2 − dz² is +0.28, with z along the axis of Vzz. These counts move charge from anions to cations, so they compare only between sites with like neighbours, and to about 0.03 electron. A positive imbalance makes Vzz more positive, but uneven p orbitals, which aren't counted, often outweigh it.", "The remaining notes are on the crystal's structure and ground state.", "The magnetic order is undecided, since the lowest states are too close to rank with confidence."]}, "run_times": {"this_property": ["r²SCAN+rVV10 single point with electric field gradients (31 atoms, 84 k-points, spin-polarised): 83 s on 16 vCPUs (AMD EPYC).", "r²SCAN+rVV10 single point (31 atoms, 84 k-points, spin-polarised): 92 s on 16 vCPUs (AMD EPYC).", "Together these used 47 vCPU-minutes."]}}